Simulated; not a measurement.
{"formula": "Ti6PdIn", "space_group": "Pm-3", "property": "magnetic moments under pressure", "method": {"name": "r²SCAN, from cells of slightly less and more volume with the shape and atoms relaxed, at 0 K", "program": "dft", "known_error": "In our tests of r²SCAN on three strongly magnetic metals, the net moment's fall with pressure was within 12% of the measured one in two of them, but three times too small in YFe₂, and in 29 crystals whose d ln m/d ln V was 1 or more, another meta-GGA found no magnetic order in half, and typically differed by a factor of two in the rest."}, "caution": "The crystal's structure or ground state is in some doubt; see the notes after the results.", "structure": {"cell": {"a": 5.143}, "sites": [["Ti", "6f", 0.2402, 0, 0.5], ["Pd", "1a", 0, 0, 0], ["In", "1b", 0.5, 0.5, 0.5]], "relaxed_in": "r²SCAN", "starting_structure": "a calculated one from the Open Quantum Materials Database"}, "values": {"log_moment_slope_with_log_volume": 5.36, "hydrostatic_bulk_modulus_GPa": 119}, "ground_state": {"method": "r²SCAN", "program": "dft", "energy_above_hull_meV_per_atom": 26, "magnetic_order": "antiferromagnetic"}, "notes_on_the_results": {"notes": ["With 2% less and more volume (steps of 0.02 in ln V), and the shape and atoms relaxed, in the same magnetic order, the pressure changes by +2.48 and −2.28 GPa, which is a bulk modulus of 119 GPa.", "The integral of the spin density's size, which is 0.37 μB per atom, changes by −10.93% when squeezed and by +10.50% when stretched, so d ln m/d ln V is 5.36.", "The remaining notes are on the crystal's structure and ground state.", "DFT often gives a metal weak moments that the real one lacks, so this one's may not be real."]}, "run_times": {"this_property": ["r²SCAN relaxation in a fixed cell, 5 runs (16 atoms, 7×7×7 k-mesh, spin-polarised): from 40 s (1 step) to 92 s (3 steps) on 16 vCPUs (AMD EPYC), summing to 6.2 min."]}}